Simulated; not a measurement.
{"formula": "AlO(OH)", "space_group": "Pnma", "property": "vacancy", "of": {"defect": "Al vacancy", "charge": 0}, "method": {"name": "r²SCAN supercell, relaxed in a fixed cell", "program": "dft", "known_error": "In 25 pure metals the vacancy's energy was 0.3 eV from the measured one on average and up to 1.1 eV off, and five vacancies other than O's in compounds with a gap were 0.2 to 1.1 eV too low; no alloy or metallic compound was checked, and of magnetic compounds only two oxides, whose O vacancies were 0.3 and 0.9 eV too high."}, "notes": ["It is in a supercell of 128 atoms that repeats every 10.5 Å.", "In the compound the chemical potential of Al is at most its element's, and wherever it is lower, the vacancy costs less by as much.", "Only the neutral defect was calculated, though in a crystal with a gap a charged one may cost less.", "The remaining notes are on the crystal's structure and ground state.", "The gap in r²SCAN is typically 20 to 30% too narrow, by our tests."], "caution": "Some of these results are doubtful; see the notes after them.", "values": {"formation_energy_with_its_atom_put_in_its_element_eV": 12.74, "the_same_with_no_atom_moved_eV": 14.7, "element_as": "fcc Al (space group Fm-3m)", "change_of_net_moment_muB": 1.0}, "structure": {"cell": {"a": 9.417, "b": 2.843, "c": 4.398}, "sites": [["Al", "4c", 0.1443, 0.25, 0.0466], ["O", "4c", 0.3014, 0.25, 0.7901], ["O", "4c", 0.4462, 0.25, 0.3035], ["H", "4c", 0.4114, 0.25, 0.0899]], "relaxed_in": "r²SCAN", "starting_structure": "a measured one from the Crystallography Open Database"}, "ground_state": {"method": "r²SCAN", "program": "dft", "energy_above_hull_meV_per_atom": 0, "magnetic_order": "none"}, "notes_on_the_results": {"notes": ["Relaxing moves the nearest atoms: 6 O by between 0.93 Å inwards and 0.19 Å outwards. That counts only the distance from the site, and the whole move is up to 1.39 Å. The distances that shorten by 0.4 Å or more, to under 3.6 Å, are 1 H–O from 2.61 to 0.98 Å, 1 H–O from 1.68 to 1.00 Å, 1 O–O from 2.54 to 1.37 Å, 1 Al–H from 2.83 to 2.37 Å, 1 Al–H from 3.80 to 2.40 Å, 1 Al–O from 4.33 to 3.19 Å and 27 more, which may include new bonds. Further out, 2 H move by 0.6 to 2.4 Å.", "The crystal's gap in r²SCAN is 6.58 eV, and the vacancy leaves 1.0 empty states in it, about 1.5 eV above the valence band, and 1.0 empty states in it, about 5.8 eV above the valence band, and 1.0 empty states in it, about 6.2 eV above the valence band.", "Many real oxides, nitrides and halides trap a hole on one or two anions beside a cation's vacancy, and a functional without exact exchange tends to spread it. So such a vacancy's empty levels may lie much deeper in the gap, and nothing here shows that it is a shallow acceptor.", "A learned potential (PET-OMat) gave DFT its first guess. It also pushed the atoms around this vacancy to look for other minima, and the lowest that it reached in that way led DFT to a higher form. Eight further starting structures for DFT had a new bond between two of the vacancy's anions, or one anion moved into the empty site. One of the first kind gave the lowest form. Also relaxed: the same site from a starting structure with an anion in the empty site, 0.19 eV higher (its largest move is O's 1.59 Å, its shortest new contact is H–O at 0.97 Å and its highest filled level lies about 0.4 eV above the valence band); the same site from a pushed guess, 0.43 eV higher (its largest move is H's 1.24 Å and its shortest new contact is H–O at 1.00 Å); the same site from the undistorted crystal, 0.57 eV higher (its largest move is O's 0.27 Å); the same site from a starting structure with an anion in the empty site, 0.57 eV higher; the same site from a starting structure with bonded anions, 0.64 eV higher; the same site from a starting structure with an anion in the empty site, 0.75 eV higher; the same site from a starting structure with bonded anions, 1.16 eV higher; the same site from its first guess, 1.23 eV higher; the same site from a starting structure with bonded anions, 1.25 eV higher."]}, "run_times": {"this_property": ["The learned potential PET-OMat, relaxations of a supercell with a vacancy (127 atoms, 1 defect position): 3.8 min on 16 vCPUs (AMD EPYC).", "r²SCAN relaxation in a fixed cell, 23 runs (9 k-points): from 30 s (127 atoms, 7 steps) to 2.5 min (127 atoms, spin-polarised, 16 steps) on 16 vCPUs (AMD EPYC), summing to 28 min.", "r²SCAN single point, 28 runs (127 atoms, spin-polarised): from 31 s to 94 s (both of those: 9 k-points) on 16 vCPUs (AMD EPYC), summing to 20 min.", "r²SCAN single point, 2 runs (16 atoms): 7 s (72 k-points) and 9 s (216 k-points) on 4 vCPUs (AMD EPYC).", "Together these used 14 vCPU-hours.", "Its runs, timed or not, include those on the perfect crystal, but not any shared ones behind its element's energy."]}}